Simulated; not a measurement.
{"formula": "Y3ScAg4", "space_group": "P4/mmm", "property": "surface energy and work function", "of": {"face": "(0 0 1)", "terminations": ["Ag, with Y at 1.83 Å and Ag at 3.67 Å beneath it as cut", "Y, with Ag at 1.91 Å beneath it as cut"]}, "method": {"name": "r²SCAN on a slab", "program": "dft", "known_error": "In our r²SCAN tests, work functions were 0.2 eV too low on average and up to 0.7 (37 faces of 16 crystals), and five elements' mean surface energies within 21% of measurement; compounds' are untested."}, "notes": ["The surface stress is rough: in our test on one face of a metal, it went from 0.8 to 1.9 N/m with the mesh and the thickness.", "The cut breaks 31.4 Y–Ag (3.13 Å) and 7.8 Y–Y (3.69 Å) bonds per nm², for the two new faces together.", "The slab's two sides differ, so its energy and stress are their means, and any pair of numbers is in the order of the terminations.", "The slab is bare and stoichiometric. A learned potential (PET-OMat) chose its cut and starting positions, from which r²SCAN relaxed it, with its middle held. A reconstruction may have been missed, and no other thickness was tried."], "structure": {"cell": {"a": 3.57, "c": 14.327}, "sites": [["Y", "1a", 0, 0, 0], ["Y", "2g", 0, 0, 0.2573], ["Sc", "1b", 0, 0, 0.5], ["Ag", "2h", 0.5, 0.5, 0.128], ["Ag", "2h", 0.5, 0.5, 0.3908]], "relaxed_in": "r²SCAN", "starting_structure": "a calculated one from the Alexandria database", "slab": {"atoms": 8, "thickness_A": 14.3, "surface_cell": {"a": 3.57, "b": 3.57, "gamma": 90.0}}}, "values": {"mean_surface_energy_J_per_m2": 1.32, "work_function_eV": [3.97, 3.39], "mean_tensile_surface_stress_averaged_over_directions_N_per_m": 1.0, "outer_atoms_move_out_from_slab_middle_A": [{"Ag": -0.05}, {"Y": -0.1}]}, "ground_state": {"method": "r²SCAN", "program": "dft", "energy_above_hull_meV_per_atom": 8, "magnetic_order": "none"}, "notes_on_the_results": {"notes": ["Another cut of this face gives 1.28 J/m², as the mean of its two sides."]}, "run_times": {"this_property": ["The learned potential PET-OMat, first guess at the structure, which DFT may not use (8 atoms): 7 s on 4 vCPUs (AMD EPYC).", "The learned potential PET-OMat, screening and relaxations of candidate slabs, 3 runs (at most 112 atoms): from 23 s (1 face) to 4.1 min (15 faces) on 16 vCPUs, summing to 4.9 min.", "r²SCAN relaxation in a fixed cell, 4 runs (cell with vacuum): from 32 s (24 atoms, 33 k-points, 6 steps) to 77 s (24 atoms, 33 k-points, 5 steps) on 16 vCPUs, summing to 3.8 min.", "r²SCAN relaxation in a fixed cell, 2 runs (8 atoms, 121 k-points, cell with vacuum): 54 s (3 steps) and 68 s (4 steps) on 4 vCPUs (Intel Xeon).", "r²SCAN single point, 4 runs (cell with vacuum): from 27 s to 73 s (both of those: 24 atoms, 64 k-points) on 16 vCPUs, summing to 3.4 min.", "r²SCAN single point, 5 runs (8 atoms): from 60 s (1,280 k-points) to 2.7 min (1,144 k-points) on 4 vCPUs (Intel Xeon), summing to 7.8 min.", "Together these used 3.9 vCPU-hours.", "These runs were for 6 cuts of its faces together."]}}